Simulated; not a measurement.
{"series": "On GaF₃(01-12) at its fivefold site, a compound of Si hands one Cl to one Ga atom, and leaves with one of the surface's halogen atoms", "what_changes": "the ligands that stay", "about": "These values are gathered from the members' own records, and the series may have further members that aren't given here. A pair of members is compared in the methods that have both. The methods disagree on it if two put it in opposite orders, each by more than any stated margin, and it's otherwise too close to tell if one is within that margin. Signs are counted likewise. A percentage is null where the mean size is within the margin. Agreement between methods doesn't show that they're right.", "quantities": [{"quantity": "the barrier from the lowest earlier minimum on the surface to the saddle, in eV", "methods_and_checks": ["A model of a step in thermal atomic layer etching. Materials and reagents are varied systematically, so this pair needn't be a known or workable etch. A star marks what is bound to the surface. Each gas is the one written molecule, though some would condense or form dimers, as those of Al and Ga do strongly. Plane-wave PAW DFT on slabs in the DFT code, with no zero-point terms. A learned potential proposed the structures, r²SCAN+rVV10 converged them, and any other method is a single point on those. This sort missed our check against the temperatures at which chlorosilanes begin to exchange Cl for F on fluoride powders, which tests only an order. Over 14 cases, the path's highest point over the free reagent in r²SCAN+rVV10 put 16 of 22 like pairs (73%) in the measured order, where the mark was 75% and chance gives 50%. No other reagent or sort of surface was tested. Si(CH₃)₄, which doesn't react, lay above SiCl₄ on 5 of the 5 fluorides that have both values, where the mark was 5 of 6. No single step's measured barrier was found. RPBE has no dispersion term, so can put a state that dispersion binds, as it does a large adsorbed molecule, far too high. The methods' agreement is therefore also counted without it. A search with twice the effort and another seed led DFT to a highest saddle or a product over 0.1 eV lower in 8 of 28 repeated cases (by up to 1.19 eV), and to another sort of outcome in 3. On bare oxides alone, it found a lower one in 4 of 7. "], "members": [{"member": "SiCl(CH₃)₃", "note": "F* + SiCl(CH₃)₃ → Cl* + SiF(CH₃)₃. Si goes to a terminal F that isn't bonded to that Ga atom. Once the gas had left, the ligand moved to another atom. Its own record lists a doubt.", "r²SCAN+rVV10": 0.6, "HSE06-D3(BJ)": 0.62, "rev-vdW-DF2": 0.58, "RPBE": 0.66, "ωB97M-V": 0.56}, {"member": "SiCl₂(CH₃)₂", "note": "F* + SiCl₂(CH₃)₂ → Cl* + SiFCl(CH₃)₂. Si goes to a terminal F that isn't bonded to that Ga atom. Once the gas had left, the ligand moved to another atom.", "r²SCAN+rVV10": 0.45, "HSE06-D3(BJ)": 0.5, "rev-vdW-DF2": 0.48, "RPBE": 0.64, "ωB97M-V": 0.45}, {"member": "SiCl₃(CH₃)", "note": "F* + SiCl₃(CH₃) → Cl* + SiFCl₂(CH₃). Si goes to a terminal F that isn't bonded to that Ga atom. Once the gas had left, the ligand moved to another atom.", "r²SCAN+rVV10": 0.41, "HSE06-D3(BJ)": 0.46, "rev-vdW-DF2": 0.44, "RPBE": 0.59, "ωB97M-V": 0.4}, {"member": "SiCl₄", "note": "F* + SiCl₄ → Cl* + SiFCl₃. Si goes to a terminal F that isn't bonded to that Ga atom.", "r²SCAN+rVV10": 0.35, "HSE06-D3(BJ)": 0.36, "rev-vdW-DF2": 0.38, "RPBE": 0.7, "ωB97M-V": 0.34}, {"member": "SiHCl(CH₃)₂", "note": "F* + SiHCl(CH₃)₂ → Cl* + SiHF(CH₃)₂. Si goes to a terminal F that isn't bonded to that Ga atom. Once the gas had left, the ligand moved to another atom.", "r²SCAN+rVV10": 0.49, "HSE06-D3(BJ)": 0.5, "rev-vdW-DF2": 0.47, "RPBE": 0.53, "ωB97M-V": 0.48}], "agreement": {"margin": 0.03, "all methods but RPBE": {"on_each_member's_sign": {"agree": 5, "disagree": 0}, "on_each_pair's_order": {"agree": 8, "disagree": 0, "too_close_to_tell": 2}}, "all methods": {"on_each_member's_sign": {"agree": 5, "disagree": 0}, "on_each_pair's_order": {"agree": 3, "disagree": 6, "too_close_to_tell": 1}}, "HSE06-D3(BJ) against r²SCAN+rVV10": {"on_each_member's_sign": {"agree": 5, "disagree": 0}, "on_each_pair's_order": {"agree": 9, "disagree": 0, "too_close_to_tell": 1}, "mean_difference": 0.028, "mean_absolute_difference_as_percent_of_the_mean_size": 6.1, "mean_absolute_difference_in_changes_between_members_as_percent_of_their_mean_size": 20.7}, "rev-vdW-DF2 against r²SCAN+rVV10": {"on_each_member's_sign": {"agree": 5, "disagree": 0}, "on_each_pair's_order": {"agree": 8, "disagree": 0, "too_close_to_tell": 2}, "mean_difference": 0.01, "mean_absolute_difference_as_percent_of_the_mean_size": 5.7, "mean_absolute_difference_in_changes_between_members_as_percent_of_their_mean_size": 25.9}, "ωB97M-V against r²SCAN+rVV10": {"on_each_member's_sign": {"agree": 5, "disagree": 0}, "on_each_pair's_order": {"agree": 9, "disagree": 0, "too_close_to_tell": 1}, "mean_difference": -0.014, "mean_absolute_difference_as_percent_of_the_mean_size": 3.0, "mean_absolute_difference_in_changes_between_members_as_percent_of_their_mean_size": 13.8}, "RPBE against r²SCAN+rVV10": {"on_each_member's_sign": {"agree": 5, "disagree": 0}, "on_each_pair's_order": {"agree": 3, "disagree": 6, "too_close_to_tell": 1}, "mean_difference": 0.164, "mean_absolute_difference_as_percent_of_the_mean_size": 35.7, "mean_absolute_difference_in_changes_between_members_as_percent_of_their_mean_size": 129.3}}}, {"quantity": "the largest rise on the whole way from the reactants to the products, any desorption included, in eV", "methods_and_checks": ["A model of a step in thermal atomic layer etching. Materials and reagents are varied systematically, so this pair needn't be a known or workable etch. A star marks what is bound to the surface. Each gas is the one written molecule, though some would condense or form dimers, as those of Al and Ga do strongly. Plane-wave PAW DFT on slabs in the DFT code, with no zero-point terms. A learned potential proposed the structures, r²SCAN+rVV10 converged them, and any other method is a single point on those. This sort missed our check against the temperatures at which chlorosilanes begin to exchange Cl for F on fluoride powders, which tests only an order. Over 14 cases, the path's highest point over the free reagent in r²SCAN+rVV10 put 16 of 22 like pairs (73%) in the measured order, where the mark was 75% and chance gives 50%. No other reagent or sort of surface was tested. Si(CH₃)₄, which doesn't react, lay above SiCl₄ on 5 of the 5 fluorides that have both values, where the mark was 5 of 6. No single step's measured barrier was found. RPBE has no dispersion term, so can put a state that dispersion binds, as it does a large adsorbed molecule, far too high. The methods' agreement is therefore also counted without it. A search with twice the effort and another seed led DFT to a highest saddle or a product over 0.1 eV lower in 8 of 28 repeated cases (by up to 1.19 eV), and to another sort of outcome in 3. On bare oxides alone, it found a lower one in 4 of 7. "], "members": [{"member": "SiCl(CH₃)₃", "note": "F* + SiCl(CH₃)₃ → Cl* + SiF(CH₃)₃. Si goes to a terminal F that isn't bonded to that Ga atom. Once the gas had left, the ligand moved to another atom. In r²SCAN+rVV10 it is the leaving molecule's desorption (with any later settling of the surface), after the exchange, from the most strongly bound state that a separate search found, into which no path was calculated. Along the path alone it's 0.95 eV. Its own record lists a doubt.", "r²SCAN+rVV10": 1.59, "HSE06-D3(BJ)": 1.45, "rev-vdW-DF2": 1.31, "RPBE": 0.66, "ωB97M-V": 1.56}, {"member": "SiCl₂(CH₃)₂", "note": "F* + SiCl₂(CH₃)₂ → Cl* + SiFCl(CH₃)₂. Si goes to a terminal F that isn't bonded to that Ga atom. Once the gas had left, the ligand moved to another atom. In r²SCAN+rVV10 it is the leaving molecule's desorption (with any later settling of the surface), after the exchange, from the most strongly bound state that a separate search found, into which no path was calculated. Along the path alone it's 0.98 eV.", "r²SCAN+rVV10": 1.38, "HSE06-D3(BJ)": 1.25, "rev-vdW-DF2": 1.11, "RPBE": 0.77, "ωB97M-V": 1.35}, {"member": "SiCl₃(CH₃)", "note": "F* + SiCl₃(CH₃) → Cl* + SiFCl₂(CH₃). Si goes to a terminal F that isn't bonded to that Ga atom. Once the gas had left, the ligand moved to another atom. In r²SCAN+rVV10 it is the leaving molecule's desorption (with any later settling of the surface), after the exchange, from the most strongly bound state that a separate search found, into which no path was calculated. Along the path alone it's 0.74 eV.", "r²SCAN+rVV10": 0.89, "HSE06-D3(BJ)": 0.74, "rev-vdW-DF2": 0.66, "RPBE": 0.89, "ωB97M-V": 0.83}, {"member": "SiCl₄", "note": "F* + SiCl₄ → Cl* + SiFCl₃. Si goes to a terminal F that isn't bonded to that Ga atom. In r²SCAN+rVV10 it is the leaving molecule's desorption (with any later settling of the surface), after the exchange, from the most strongly bound state that a separate search found, into which no path was calculated. Along the path alone it's 0.54 eV.", "r²SCAN+rVV10": 1.01, "HSE06-D3(BJ)": 0.88, "rev-vdW-DF2": 0.74, "RPBE": 1.13, "ωB97M-V": 0.97}, {"member": "SiHCl(CH₃)₂", "note": "F* + SiHCl(CH₃)₂ → Cl* + SiHF(CH₃)₂. Si goes to a terminal F that isn't bonded to that Ga atom. Once the gas had left, the ligand moved to another atom. In r²SCAN+rVV10 it is the leaving molecule's desorption (with any later settling of the surface), after the exchange, from the most strongly bound state that a separate search found, into which no path was calculated. Along the path alone it's 0.80 eV.", "r²SCAN+rVV10": 1.45, "HSE06-D3(BJ)": 1.3, "rev-vdW-DF2": 1.18, "RPBE": 0.53, "ωB97M-V": 1.41}], "agreement": {"margin": 0.03, "all methods but RPBE": {"on_each_member's_sign": {"agree": 5, "disagree": 0}, "on_each_pair's_order": {"agree": 10, "disagree": 0}}, "all methods": {"on_each_member's_sign": {"agree": 5, "disagree": 0}, "on_each_pair's_order": {"agree": 2, "disagree": 8}}, "HSE06-D3(BJ) against r²SCAN+rVV10": {"on_each_member's_sign": {"agree": 5, "disagree": 0}, "on_each_pair's_order": {"agree": 10, "disagree": 0}, "mean_difference": -0.14, "mean_absolute_difference_as_percent_of_the_mean_size": 11.1, "mean_absolute_difference_in_changes_between_members_as_percent_of_their_mean_size": 3.3}, "rev-vdW-DF2 against r²SCAN+rVV10": {"on_each_member's_sign": {"agree": 5, "disagree": 0}, "on_each_pair's_order": {"agree": 10, "disagree": 0}, "mean_difference": -0.264, "mean_absolute_difference_as_percent_of_the_mean_size": 20.9, "mean_absolute_difference_in_changes_between_members_as_percent_of_their_mean_size": 5.4}, "ωB97M-V against r²SCAN+rVV10": {"on_each_member's_sign": {"agree": 5, "disagree": 0}, "on_each_pair's_order": {"agree": 10, "disagree": 0}, "mean_difference": -0.04, "mean_absolute_difference_as_percent_of_the_mean_size": 3.2, "mean_absolute_difference_in_changes_between_members_as_percent_of_their_mean_size": 3.8}, "RPBE against r²SCAN+rVV10": {"on_each_member's_sign": {"agree": 5, "disagree": 0}, "on_each_pair's_order": {"agree": 2, "disagree": 8}, "mean_difference": -0.468, "mean_absolute_difference_as_percent_of_the_mean_size": 40.8, "mean_absolute_difference_in_changes_between_members_as_percent_of_their_mean_size": 164.1}}}, {"quantity": "the saddle's energy from the gas, in eV", "methods_and_checks": ["A model of a step in thermal atomic layer etching. Materials and reagents are varied systematically, so this pair needn't be a known or workable etch. A star marks what is bound to the surface. Each gas is the one written molecule, though some would condense or form dimers, as those of Al and Ga do strongly. Plane-wave PAW DFT on slabs in the DFT code, with no zero-point terms. A learned potential proposed the structures, r²SCAN+rVV10 converged them, and any other method is a single point on those. This sort missed our check against the temperatures at which chlorosilanes begin to exchange Cl for F on fluoride powders, which tests only an order. Over 14 cases, the path's highest point over the free reagent in r²SCAN+rVV10 put 16 of 22 like pairs (73%) in the measured order, where the mark was 75% and chance gives 50%. No other reagent or sort of surface was tested. Si(CH₃)₄, which doesn't react, lay above SiCl₄ on 5 of the 5 fluorides that have both values, where the mark was 5 of 6. No single step's measured barrier was found. RPBE has no dispersion term, so can put a state that dispersion binds, as it does a large adsorbed molecule, far too high. The methods' agreement is therefore also counted without it. A search with twice the effort and another seed led DFT to a highest saddle or a product over 0.1 eV lower in 8 of 28 repeated cases (by up to 1.19 eV), and to another sort of outcome in 3. On bare oxides alone, it found a lower one in 4 of 7. "], "members": [{"member": "SiCl(CH₃)₃", "note": "F* + SiCl(CH₃)₃ → Cl* + SiF(CH₃)₃. Si goes to a terminal F that isn't bonded to that Ga atom. Once the gas had left, the ligand moved to another atom. Its own record lists a doubt.", "r²SCAN+rVV10": -0.66, "HSE06-D3(BJ)": -0.52, "rev-vdW-DF2": -0.47, "RPBE": 0.66, "ωB97M-V": -0.66}, {"member": "SiCl₂(CH₃)₂", "note": "F* + SiCl₂(CH₃)₂ → Cl* + SiFCl(CH₃)₂. Si goes to a terminal F that isn't bonded to that Ga atom. Once the gas had left, the ligand moved to another atom.", "r²SCAN+rVV10": -0.66, "HSE06-D3(BJ)": -0.48, "rev-vdW-DF2": -0.42, "RPBE": 0.77, "ωB97M-V": -0.62}, {"member": "SiCl₃(CH₃)", "note": "F* + SiCl₃(CH₃) → Cl* + SiFCl₂(CH₃). Si goes to a terminal F that isn't bonded to that Ga atom. Once the gas had left, the ligand moved to another atom.", "r²SCAN+rVV10": -0.5, "HSE06-D3(BJ)": -0.34, "rev-vdW-DF2": -0.26, "RPBE": 0.89, "ωB97M-V": -0.45}, {"member": "SiCl₄", "note": "F* + SiCl₄ → Cl* + SiFCl₃. Si goes to a terminal F that isn't bonded to that Ga atom.", "r²SCAN+rVV10": -0.39, "HSE06-D3(BJ)": -0.27, "rev-vdW-DF2": -0.15, "RPBE": 1.13, "ωB97M-V": -0.35}, {"member": "SiHCl(CH₃)₂", "note": "F* + SiHCl(CH₃)₂ → Cl* + SiHF(CH₃)₂. Si goes to a terminal F that isn't bonded to that Ga atom. Once the gas had left, the ligand moved to another atom.", "r²SCAN+rVV10": -0.68, "HSE06-D3(BJ)": -0.55, "rev-vdW-DF2": -0.49, "RPBE": 0.5, "ωB97M-V": -0.66}], "agreement": {"margin": 0.03, "all methods but RPBE": {"on_each_member's_sign": {"agree": 5, "disagree": 0}, "on_each_pair's_order": {"agree": 7, "disagree": 0, "too_close_to_tell": 3}}, "all methods": {"on_each_member's_sign": {"agree": 0, "disagree": 5}, "on_each_pair's_order": {"agree": 7, "disagree": 0, "too_close_to_tell": 3}}, "HSE06-D3(BJ) against r²SCAN+rVV10": {"on_each_member's_sign": {"agree": 5, "disagree": 0}, "on_each_pair's_order": {"agree": 7, "disagree": 0, "too_close_to_tell": 3}, "mean_difference": 0.146, "mean_absolute_difference_as_percent_of_the_mean_size": 25.3, "mean_absolute_difference_in_changes_between_members_as_percent_of_their_mean_size": 20.3}, "rev-vdW-DF2 against r²SCAN+rVV10": {"on_each_member's_sign": {"agree": 5, "disagree": 0}, "on_each_pair's_order": {"agree": 7, "disagree": 0, "too_close_to_tell": 3}, "mean_difference": 0.22, "mean_absolute_difference_as_percent_of_the_mean_size": 38.1, "mean_absolute_difference_in_changes_between_members_as_percent_of_their_mean_size": 20.3}, "ωB97M-V against r²SCAN+rVV10": {"on_each_member's_sign": {"agree": 5, "disagree": 0}, "on_each_pair's_order": {"agree": 7, "disagree": 0, "too_close_to_tell": 3}, "mean_difference": 0.03, "mean_absolute_difference_as_percent_of_the_mean_size": 5.2, "mean_absolute_difference_in_changes_between_members_as_percent_of_their_mean_size": 16.2}, "RPBE against r²SCAN+rVV10": {"on_each_member's_sign": {"agree": 0, "disagree": 5}, "on_each_pair's_order": {"agree": 7, "disagree": 0, "too_close_to_tell": 3}, "mean_difference": 1.37, "mean_absolute_difference_as_percent_of_the_mean_size": 236.7, "mean_absolute_difference_in_changes_between_members_as_percent_of_their_mean_size": 106.8}}}, {"quantity": "the adsorption energy, in eV", "methods_and_checks": ["A model of a step in thermal atomic layer etching. Materials and reagents are varied systematically, so this pair needn't be a known or workable etch. A star marks what is bound to the surface. Each gas is the one written molecule, though some would condense or form dimers, as those of Al and Ga do strongly. Plane-wave PAW DFT on slabs in the DFT code, with no zero-point terms. A learned potential proposed the structures, r²SCAN+rVV10 converged them, and any other method is a single point on those. This sort missed our check against the temperatures at which chlorosilanes begin to exchange Cl for F on fluoride powders, which tests only an order. Over 14 cases, the path's highest point over the free reagent in r²SCAN+rVV10 put 16 of 22 like pairs (73%) in the measured order, where the mark was 75% and chance gives 50%. No other reagent or sort of surface was tested. Si(CH₃)₄, which doesn't react, lay above SiCl₄ on 5 of the 5 fluorides that have both values, where the mark was 5 of 6. No single step's measured barrier was found. RPBE has no dispersion term, so can put a state that dispersion binds, as it does a large adsorbed molecule, far too high. The methods' agreement is therefore also counted without it. A search with twice the effort and another seed led DFT to a highest saddle or a product over 0.1 eV lower in 8 of 28 repeated cases (by up to 1.19 eV), and to another sort of outcome in 3. On bare oxides alone, it found a lower one in 4 of 7. "], "members": [{"member": "SiCl(CH₃)₃", "note": "F* + SiCl(CH₃)₃ → Cl* + SiF(CH₃)₃. Once the gas had left, the ligand moved to another atom. Its own record lists a doubt.", "r²SCAN+rVV10": -1.27, "HSE06-D3(BJ)": -1.13, "rev-vdW-DF2": -1.05, "RPBE": 0.0, "ωB97M-V": -1.22}, {"member": "SiCl₂(CH₃)₂", "note": "F* + SiCl₂(CH₃)₂ → Cl* + SiFCl(CH₃)₂. Once the gas had left, the ligand moved to another atom.", "r²SCAN+rVV10": -1.12, "HSE06-D3(BJ)": -0.99, "rev-vdW-DF2": -0.9, "RPBE": 0.13, "ωB97M-V": -1.06}, {"member": "SiCl₃(CH₃)", "note": "F* + SiCl₃(CH₃) → Cl* + SiFCl₂(CH₃). Once the gas had left, the ligand moved to another atom.", "r²SCAN+rVV10": -0.91, "HSE06-D3(BJ)": -0.8, "rev-vdW-DF2": -0.7, "RPBE": 0.3, "ωB97M-V": -0.85}, {"member": "SiCl₄", "note": "F* + SiCl₄ → Cl* + SiFCl₃.", "r²SCAN+rVV10": -0.74, "HSE06-D3(BJ)": -0.64, "rev-vdW-DF2": -0.54, "RPBE": 0.44, "ωB97M-V": -0.69}, {"member": "SiHCl(CH₃)₂", "note": "F* + SiHCl(CH₃)₂ → Cl* + SiHF(CH₃)₂. Once the gas had left, the ligand moved to another atom.", "r²SCAN+rVV10": -1.17, "HSE06-D3(BJ)": -1.05, "rev-vdW-DF2": -0.97, "RPBE": -0.04, "ωB97M-V": -1.14}], "agreement": {"margin": 0.03, "all methods but RPBE": {"on_each_member's_sign": {"agree": 5, "disagree": 0}, "on_each_pair's_order": {"agree": 10, "disagree": 0}}, "all methods": {"on_each_member's_sign": {"agree": 1, "disagree": 3, "too_close_to_tell": 1}, "on_each_pair's_order": {"agree": 9, "disagree": 1}}, "HSE06-D3(BJ) against r²SCAN+rVV10": {"on_each_member's_sign": {"agree": 5, "disagree": 0}, "on_each_pair's_order": {"agree": 10, "disagree": 0}, "mean_difference": 0.12, "mean_absolute_difference_as_percent_of_the_mean_size": 11.5, "mean_absolute_difference_in_changes_between_members_as_percent_of_their_mean_size": 7.6}, "rev-vdW-DF2 against r²SCAN+rVV10": {"on_each_member's_sign": {"agree": 5, "disagree": 0}, "on_each_pair's_order": {"agree": 10, "disagree": 0}, "mean_difference": 0.21, "mean_absolute_difference_as_percent_of_the_mean_size": 20.2, "mean_absolute_difference_in_changes_between_members_as_percent_of_their_mean_size": 4.5}, "ωB97M-V against r²SCAN+rVV10": {"on_each_member's_sign": {"agree": 5, "disagree": 0}, "on_each_pair's_order": {"agree": 10, "disagree": 0}, "mean_difference": 0.05, "mean_absolute_difference_as_percent_of_the_mean_size": 4.8, "mean_absolute_difference_in_changes_between_members_as_percent_of_their_mean_size": 5.3}, "RPBE against r²SCAN+rVV10": {"on_each_member's_sign": {"agree": 1, "disagree": 3, "too_close_to_tell": 1}, "on_each_pair's_order": {"agree": 9, "disagree": 1}, "mean_difference": 1.21, "mean_absolute_difference_as_percent_of_the_mean_size": 115.9, "mean_absolute_difference_in_changes_between_members_as_percent_of_their_mean_size": 26.5}}}, {"quantity": "the reaction energy, in eV", "methods_and_checks": ["A model of a step in thermal atomic layer etching. Materials and reagents are varied systematically, so this pair needn't be a known or workable etch. A star marks what is bound to the surface. Each gas is the one written molecule, though some would condense or form dimers, as those of Al and Ga do strongly. Plane-wave PAW DFT on slabs in the DFT code, with no zero-point terms. A learned potential proposed the structures, r²SCAN+rVV10 converged them, and any other method is a single point on those. This sort missed our check against the temperatures at which chlorosilanes begin to exchange Cl for F on fluoride powders, which tests only an order. Over 14 cases, the path's highest point over the free reagent in r²SCAN+rVV10 put 16 of 22 like pairs (73%) in the measured order, where the mark was 75% and chance gives 50%. No other reagent or sort of surface was tested. Si(CH₃)₄, which doesn't react, lay above SiCl₄ on 5 of the 5 fluorides that have both values, where the mark was 5 of 6. No single step's measured barrier was found. RPBE has no dispersion term, so can put a state that dispersion binds, as it does a large adsorbed molecule, far too high. The methods' agreement is therefore also counted without it. A search with twice the effort and another seed led DFT to a highest saddle or a product over 0.1 eV lower in 8 of 28 repeated cases (by up to 1.19 eV), and to another sort of outcome in 3. On bare oxides alone, it found a lower one in 4 of 7. "], "members": [{"member": "SiCl(CH₃)₃", "note": "F* + SiCl(CH₃)₃ → Cl* + SiF(CH₃)₃. Once the gas had left, the ligand moved to another atom. A first search with the ligand held on the reacting atom put it 0.2 eV higher in r²SCAN+rVV10. Its own record lists a doubt.", "r²SCAN+rVV10": -0.61, "HSE06-D3(BJ)": -0.61, "rev-vdW-DF2": -0.6, "RPBE": -0.47, "ωB97M-V": -0.64}, {"member": "SiCl₂(CH₃)₂", "note": "F* + SiCl₂(CH₃)₂ → Cl* + SiFCl(CH₃)₂. Once the gas had left, the ligand moved to another atom. A first search with the ligand held on the reacting atom put it 0.2 eV higher in r²SCAN+rVV10.", "r²SCAN+rVV10": -0.68, "HSE06-D3(BJ)": -0.69, "rev-vdW-DF2": -0.66, "RPBE": -0.53, "ωB97M-V": -0.72}, {"member": "SiCl₃(CH₃)", "note": "F* + SiCl₃(CH₃) → Cl* + SiFCl₂(CH₃). Once the gas had left, the ligand moved to another atom. A first search with the ligand held on the reacting atom put it 0.2 eV higher in r²SCAN+rVV10.", "r²SCAN+rVV10": -0.73, "HSE06-D3(BJ)": -0.73, "rev-vdW-DF2": -0.7, "RPBE": -0.57, "ωB97M-V": -0.76}, {"member": "SiCl₄", "note": "No reliable value was found."}, {"member": "SiHCl(CH₃)₂", "note": "F* + SiHCl(CH₃)₂ → Cl* + SiHF(CH₃)₂. Once the gas had left, the ligand moved to another atom. A first search with the ligand held on the reacting atom put it 0.2 eV higher in r²SCAN+rVV10.", "r²SCAN+rVV10": -0.6, "HSE06-D3(BJ)": -0.61, "rev-vdW-DF2": -0.6, "RPBE": -0.46, "ωB97M-V": -0.64}], "agreement": {"margin": 0.03, "all methods but RPBE": {"on_each_member's_sign": {"agree": 4, "disagree": 0}, "on_each_pair's_order": {"agree": 5, "disagree": 0, "too_close_to_tell": 1}}, "all methods": {"on_each_member's_sign": {"agree": 4, "disagree": 0}, "on_each_pair's_order": {"agree": 5, "disagree": 0, "too_close_to_tell": 1}}, "HSE06-D3(BJ) against r²SCAN+rVV10": {"on_each_member's_sign": {"agree": 4, "disagree": 0}, "on_each_pair's_order": {"agree": 5, "disagree": 0, "too_close_to_tell": 1}, "mean_difference": -0.005, "mean_absolute_difference_as_percent_of_the_mean_size": 0.8, "mean_absolute_difference_in_changes_between_members_as_percent_of_their_mean_size": 8.7}, "rev-vdW-DF2 against r²SCAN+rVV10": {"on_each_member's_sign": {"agree": 4, "disagree": 0}, "on_each_pair's_order": {"agree": 5, "disagree": 0, "too_close_to_tell": 1}, "mean_difference": 0.015, "mean_absolute_difference_as_percent_of_the_mean_size": 2.3, "mean_absolute_difference_in_changes_between_members_as_percent_of_their_mean_size": 21.7}, "ωB97M-V against r²SCAN+rVV10": {"on_each_member's_sign": {"agree": 4, "disagree": 0}, "on_each_pair's_order": {"agree": 5, "disagree": 0, "too_close_to_tell": 1}, "mean_difference": -0.035, "mean_absolute_difference_as_percent_of_the_mean_size": 5.3, "mean_absolute_difference_in_changes_between_members_as_percent_of_their_mean_size": 8.7}, "RPBE against r²SCAN+rVV10": {"on_each_member's_sign": {"agree": 4, "disagree": 0}, "on_each_pair's_order": {"agree": 5, "disagree": 0, "too_close_to_tell": 1}, "mean_difference": 0.148, "mean_absolute_difference_as_percent_of_the_mean_size": 22.5, "mean_absolute_difference_in_changes_between_members_as_percent_of_their_mean_size": 15.2}}}]}